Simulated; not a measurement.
{"formula": "Gd(SO4)F", "space_group": "Pnma", "property": "altermagnetism and spin splitting", "method": {"name": "r²SCAN", "program": "dft", "known_error": "Its classing of a given order agreed with a second analysis for all 137 antiferromagnets in our tests, so it is as sure as the calculated order and structure."}, "notes": ["These values belong to the calculated collinear order, which may well not be the real one, and another order would have others.", "The remaining notes are on the crystal's structure and ground state.", "The gap in r²SCAN is typically 20 to 30% too narrow, by our tests.", "r²SCAN can choose the wrong magnetic order, or give one to a crystal that really has none."], "caution": "Some of these results are doubtful; see the notes after them.", "values": {"is_altermagnet": false, "largest_spin_moment_within_a_sphere_μB": 6.85, "best_other_order_less_best_altermagnet_meV_per_magnetic_atom": 0.0}, "structure": {"cell": {"a": 8.449, "b": 7.039, "c": 6.443}, "sites": [["Gd", "4c", 0.0532, 0.25, 0.1496], ["S", "4c", 0.4076, 0.25, 0.8127], ["O", "4c", 0.0177, 0.25, 0.5133], ["O", "4c", 0.243, 0.25, 0.8786], ["O", "8d", 0.0606, 0.5835, 0.1739], ["F", "4c", 0.2927, 0.25, 0.2986]], "relaxed_in": "r²SCAN", "starting_structure": "a calculated one from the Materials Project"}, "ground_state": {"method": "r²SCAN", "program": "dft", "energy_above_hull_meV_per_atom": 0, "magnetic_order": "antiferromagnetic", "kind_of_order_is_decided_in_this_method": false}, "notes_on_the_results": {"notes": ["In the calculated order, spins are opposed in all of the Gd–Gd pairs at 4.11 Å and in all at 4.42 Å. The real crystal's pattern can be another.", "It isn't an altermagnet, since an inversion takes one spin's atoms to the other's, which makes the two spins' bands the same at every k-point. Of the orders that were searched, the best altermagnet lies within 0.5 meV per Gd of it, which is too close to rank. That compares the best order of each sort on the structure and k-points of the search's rougher runs, and so leaves out what each gains by relaxing.", "The remaining notes are on the crystal's structure and ground state.", "The magnetic order is undecided, since the lowest states are too close to rank with confidence.", "The gap depends on the order: in r²SCAN and on the same k-points, another state, with a net moment of 3.5 μB per formula unit, has a gap that is 0.07 eV narrower."]}}